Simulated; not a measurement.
{"formula": "Pd8AuGa2", "space_group": "Immm", "property": "relaxed structure and formation energy", "method": {"name": "r²SCAN", "program": "dft", "known_error": "On alloys and other crystals with few anions or none in our tests, it missed measured formation enthalpies by 0.05 eV per atom and volumes by 1.5% on average. Its competing phases and elements may have used any of our builds. Put on one zero, their energies agreed within 0.13 meV per atom in nine of ten, but about one magnetic run in fifty ended in another state."}, "notes": ["A learned potential took the relaxation's first steps, and DFT finished it. No distortion of lower symmetry was looked for, except any that an order of spins or orbitals brings, so the crystal may be unstable against one.", "The values with spin–orbit coupling rest on a further run, with no atom moved. All the others leave it out.", "The hull is built from a list of measured and predicted phases of these elements, in the same method. Most of those were relaxed by a learned potential and then loosely by DFT, which in a few left the potential's cell as it was.", "In our tests the cohesive energies of 22 transition metals missed by 0.4 eV per atom on average, and a compound carries its elements' errors in proportion.", "The states at the Fermi level are averaged over about 0.1 eV.", "A label such as Pd1 counts that element's sites, in the structure's order.", "The formation energy is relative to fcc Pd (ferromagnetic in r²SCAN, unlike the real metal; the moments lower that metal by about 10 meV per Pd atom), fcc Au and α-Ga."], "structure": {"cell": {"a": 4.047, "b": 6.912, "c": 12.071}, "sites": [["Pd", "4g", 0, 0.3048, 0], ["Pd", "4i", 0, 0, 0.1529], ["Pd", "8l", 0, 0.2186, 0.339], ["Au", "2b", 0, 0.5, 0.5], ["Ga", "4j", 0.5, 0, 0.3088]], "relaxed_in": "r²SCAN", "before_relaxation": {"source": "a calculated one from the Alexandria database", "space_group": "Immm", "cell": {"a": 4.085, "b": 6.997, "c": 12.168}, "sites": [["Pd", "4g", 0, 0.305, 0], ["Pd", "4i", 0, 0, 0.153], ["Pd", "8l", 0, 0.2185, 0.3393], ["Au", "2b", 0, 0.5, 0.5], ["Ga", "4j", 0.5, 0, 0.308]]}}, "values": {"formation_energy_eV_per_atom": -0.367, "energy_above_hull_meV_per_atom": 25, "cohesive_energy_eV_per_atom": 4.18, "band_gap_eV": 0.0, "states_at_fermi_level_per_eV_per_atom": 0.4, "unenhanced_sommerfeld_coefficient_mJ_per_K2_per_mol_of_atoms": 0.95, "density_g_per_cm3": 11.68, "volume_Å3_per_atom": 15.35, "magnetic_order": "none", "formation_energy_with_spin_orbit_eV_per_atom": -0.367, "band_gap_with_spin_orbit_eV": 0.0, "states_at_fermi_level_with_spin_orbit_per_eV_per_atom": 0.41, "dimensions_of_bonding": 3, "is_polar": false, "nearest_neighbours_Å": {"Pd–Ga": 2.55, "Pd–Pd": 2.7, "Pd–Au": 2.74}, "neighbours": {"Pd1": "2 Ga at 2.67 Å, 7 Pd (1 at 2.70, 2 at 2.80 and 4 at 2.81 Å) and 2 Au at 2.92 Å", "Pd2": "8 Pd (2 at 2.71, 2 at 2.80 and 4 at 2.81 Å), 2 Au at 2.74 Å and 2 Ga at 2.76 Å [cuboctahedron]", "Pd3": "3 Ga (2 at 2.55 and 1 at 2.64 Å), 8 Pd at 2.71 to 3.02 Å and 1 Au at 2.75 Å", "Au": "12 Pd (4 at 2.74, 4 at 2.75 and 4 at 2.92 Å) [cuboctahedron]", "Ga": "10 Pd at 2.55 to 2.76 Å"}, "shortest_distances_of_other_pairs_Å": {"Au–Ga": 3.73}, "lowest_mixture_of_other_formulas": [{"formula": "Pd13Ga5", "space_group": "C2/m", "share_of_atoms": 0.409, "formation_energy_eV_per_atom": -0.558, "structure_is_from": "the Materials Project"}, {"formula": "Pd5Ga", "space_group": "Pnma", "share_of_atoms": 0.409, "formation_energy_eV_per_atom": -0.351, "structure_is_by_analogy": true}, {"formula": "PdAu", "space_group": "I4_1/amd", "share_of_atoms": 0.182, "formation_energy_eV_per_atom": -0.111, "structure_is_from": "our own calculations"}], "energy_above_that_mixture_meV_per_atom": 25}, "notes_on_the_results": {"notes": ["Another structure of this formula, one from Alexandria in space group C2/m, lies 17 meV per atom below the crystal. That structure has a formation energy of −0.384 eV per atom and 15.0 Å³ per atom, and is listed with 11 atoms in its primitive cell. On its own mesh of k-points, that structure's gap is zero in r²SCAN.", "No lower state came from starting with parallel spins."]}, "run_times": {"relaxation_and_ground_state": ["The learned potential PET-MAD, first guess at the structure, which DFT may not use (11 atoms): 10 s on 4 vCPUs (Intel Xeon).", "r²SCAN single point, 5 runs (11 atoms): from 10 s (192 k-points, light settings) to 27 s (192 k-points, spin-polarised, light settings) on 4 vCPUs (Intel Xeon), summing to 1.7 min.", "r²SCAN relaxation, 2 runs (11 atoms, 5 steps): 10 s (243 k-points) and 13 s (480 k-points) on 16 vCPUs (Intel Xeon).", "r²SCAN single point with band energies (11 atoms, 300 k-points, bands at 233 k-points): 27 s on 16 vCPUs (Intel Xeon).", "r²SCAN single point with density of states (11 atoms, 135 k-points, 1,080-point k-mesh for the density of states): 12 s on 16 vCPUs (Intel Xeon).", "r²SCAN+SOC single point with density of states (11 atoms, 135 k-points, 1,080-point k-mesh for the density of states): 44 s on 16 vCPUs (Intel Xeon).", "Together these used 36 vCPU-minutes."]}}